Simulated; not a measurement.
{"material": "amorphous SiO₂/largely crystalline HfO₂ with an oxide layer of 50% Al and 50% Ca", "family": "dipole layers between amorphous silica and largely crystalline hafnia", "design": {"dopant": "Ca", "codopant": "Al", "share": 50}, "added_cations_1e14_per_cm2": {"Al": 3.63, "Ca": 3.63}, "method": "Learned potentials made this structure. NEP89 quenched the two films, and PET-MAD relaxed them, and then, with every mass set to 25 u, melted the middle of the stack at 5000 K, held it at 3200 K for 4.5 ps, cooled it to 1400 K in 9 ps and then to 100 K, and relaxed it. r²SCAN at 500 eV (PAW, Γ point, dipole correction) then relaxed it for up to 12 steps, towards 0.12 eV/Å. Atoms tagged 0 stayed where the potentials put them, and those tagged 2 moved as one body. The undoped stacks' and crystalline oxides' values were calculated beforehand in the DFT code, with the same PAW files. A threshold shift is the vacuum step of a blank, which is the same stack with a layer of HfO₂, less this stack's.", "check_against_measurements": "This method missed its check: for six elements, differences between mean shifts were 0.32 V off, where 0.25 was allowed and predicting no change gives 0.44. That supports a large change's direction, and not its size. The other quantities are unchecked. Measured with Al alone, in other stacks: +40 mV for each 10¹⁴/cm² (Suarez-Segovia et al., IEEE Electron Device Letters), and +0.12 V for 0.56 nm of its oxide (Zheng et al., IEEE Transactions on Electron Devices, 2022). No measured shift was compared for Ca.", "limits": "There is no silicon channel, gate metal or fixed charge, and the layer was put at the interface by hand. The potentials have no explicit long-range electrostatics. PET-MAD's energies favour large dipoles more than r²SCAN's do, so it probably exaggerates differences between layers. The slab's free faces can set its gap. The melt's height is fixed by an assumed volume for each oxide, which the added thickness mostly repeats.", "note": "This is one small glass. Its step scatters from glass to glass by 0.6 to 1.2 V, depending on the layer, so only the mean of many is a prediction. A state's shares are as the DFT code divides it among the atoms, and another division would give other shares.", "zero_of_the_shifts": "The blank only adds HfO₂ to HfO₂, which should shift nothing, yet its vacuum step lies 0.26 ± 0.05 V from that of the stack with no layer, for an unknown cause. So the zero of these shifts is unsure by about that much, and those from the blank were mostly more negative than the measured ones.", "threshold_shift_of_all_cells_V": {"mean": -0.407, "standard_error": 0.08, "cells": 128, "mean_from_the_stack_with_no_layer": -0.143}, "r2SCAN": {"vacuum_step_hafnia_less_silica_eV": -0.702, "slab_gap_eV": 4.557, "highest_filled_state_shares": {"O": 0.95, "Si": 0.0, "Hf": 0.05, "Al": 0.0, "Ca": 0.0}, "lowest_empty_state_shares": {"O": 0.41, "Si": 0.0, "Hf": 0.58, "Al": 0.0, "Ca": 0.0}, "threshold_shift_V": -0.469, "largest_force_left_eV_per_angstrom": 0.087, "dopants": {"Al": {"effective_coordination_number": 4.41, "oxygen_bond_angstrom": 1.806, "share_of_its_oxygens_on_Si": 0.31, "share_of_its_oxygens_on_Hf": 0.75}, "Ca": {"effective_coordination_number": 5.11, "oxygen_bond_angstrom": 2.358, "share_of_its_oxygens_on_Si": 0.26, "share_of_its_oxygens_on_Hf": 0.74}}, "Si_O_Si_bridges": 44, "oxygens_on_one_Si": 8, "O_O_bonds": 0}, "structure_from_the_learned_potentials": {"cell_angstrom": [10.5, 10.5, 28.0], "elements": "O O O O O Si Si O O O O O O O Si O O Si O O O Si Si Si Si O O Si O O O Si O Si O O O O O O O Si O O O Si O Si O O Si Si O O Si O Si O O Si Si O O O Si O Si O O Si O Si Hf Hf Hf Hf Hf O O O O Hf O O Hf O Hf Hf Hf O O O O Hf O Hf O O O O O O O O O O O O O O O Hf Hf O Hf O Hf O O O Hf O Hf O O O O Hf O Hf O Hf Hf Hf O O O O O O O O O Hf O O Al O O O O Ca O O Ca O Ca Al Ca Al O Al", "tags": "111011110011111000011110100010110000011011011000010000010010110001100001212121212122212122111222111222212211211212212212111122111111212212212211111111111111111111", "positions_angstrom": [[3.134, 8.823, 12.456], [2.39, 7.579, 10.238], [2.199, 4.663, 9.851], [6.349, 4.383, 5.552], [6.986, 8.901, 9.176], [3.187, 7.38, 11.652], [1.863, 3.666, 11.093], [4.772, 7.216, 11.252], [3.03, 7.819, 5.904], [0.044, 4.913, 8.282], [10.265, 0.373, 9.645], [8.246, 3.924, 12.052], [9.535, 1.708, 11.86], [6.139, 5.068, 11.304], [2.844, 10.287, 11.804], [4.617, 9.996, 6.073], [5.6, 1.878, 5.558], [1.66, 4.864, 8.339], [2.139, 3.711, 7.306], [2.572, 6.262, 12.598], [7.913, 9.861, 11.582], [6.876, 3.614, 11.253], [2.47, 8.847, 9.223], [7.954, 4.515, 5.816], [6.103, 6.526, 10.67], [3.749, 8.804, 8.253], [10.024, 2.492, 7.238], [2.183, 3.877, 5.686], [6.738, 3.034, 9.698], [4.959, 3.397, 7.632], [10.162, 10.15, 13.992], [10.193, 1.787, 10.362], [3.728, 3.622, 5.256], [8.817, 10.15, 5.952], [9.662, 0.844, 5.221], [1.021, 2.878, 5.09], [1.15, 9.013, 8.251], [5.846, 2.64, 12.076], [6.266, 6.462, 9.062], [2.187, 6.271, 7.744], [0.74, 4.213, 12.144], [4.38, 2.227, 11.511], [5.723, 0.973, 8.031], [9.447, 8.497, 9.764], [2.581, 10.126, 10.213], [6.803, 7.678, 8.103], [1.872, 5.429, 5.277], [10.202, 9.527, 8.735], [5.679, 7.827, 6.934], [1.59, 0.522, 12.494], [5.149, 3.364, 6.004], [10.038, 2.383, 5.61], [9.385, 9.998, 7.454], [8.171, 4.303, 7.432], [5.798, 0.552, 6.449], [4.329, 2.197, 9.889], [9.48, 3.697, 8.18], [8.848, 3.365, 5.07], [1.211, 2.344, 10.423], [4.233, 8.568, 6.739], [7.986, 8.717, 10.473], [9.33, 2.948, 9.598], [7.244, 10.468, 6.069], [8.555, 5.945, 5.3], [9.135, 7.288, 6.019], [3.202, 3.268, 11.923], [5.497, 2.405, 8.804], [8.223, 7.359, 7.378], [0.26, 7.228, 6.197], [1.817, 6.752, 6.232], [8.934, 8.699, 5.218], [0.901, 0.736, 13.948], [0.936, 1.323, 22.494], [5.041, 4.781, 18.83], [3.53, 3.073, 21.409], [2.631, 6.775, 17.377], [8.778, 6.573, 21.386], [0.813, 3.981, 17.419], [2.414, 4.822, 21.113], [7.199, 6.695, 15.275], [7.659, 4.824, 21.101], [1.02, 5.725, 13.84], [4.901, 3.077, 22.882], [7.343, 10.068, 22.919], [6.195, 1.322, 22.505], [8.979, 10.037, 19.25], [3.531, 6.575, 21.406], [7.828, 10.122, 17.575], [8.776, 10.073, 21.385], [2.087, 3.071, 22.93], [8.809, 5.002, 17.161], [1.655, 8.742, 17.411], [3.654, 4.935, 17.341], [6.196, 4.823, 22.502], [10.145, 3.073, 22.861], [0.94, 4.821, 22.496], [1.011, 6.509, 18.628], [9.786, 4.553, 14.173], [9.012, 6.689, 19.226], [4.94, 1.329, 20.923], [4.941, 8.323, 20.922], [7.344, 6.573, 22.917], [2.086, 6.574, 22.922], [3.748, 9.918, 19.258], [7.66, 8.322, 21.098], [10.188, 1.326, 20.904], [9.273, 1.007, 17.089], [3.02, 2.728, 15.511], [10.188, 8.327, 20.906], [3.643, 3.002, 19.209], [6.108, 3.152, 18.575], [6.197, 8.321, 22.501], [7.829, 6.757, 17.138], [7.344, 3.074, 22.919], [0.939, 8.324, 22.493], [3.8, 6.697, 19.275], [3.529, 10.076, 21.405], [4.9, 10.076, 22.877], [6.32, 10.172, 19.033], [2.085, 10.074, 22.926], [0.019, 8.321, 18.814], [6.266, 6.348, 18.428], [5.226, 1.35, 18.669], [6.649, 8.524, 17.211], [10.146, 6.574, 22.86], [4.9, 6.575, 22.882], [10.316, 7.158, 13.631], [5.18, 8.319, 18.735], [4.157, 8.034, 17.008], [2.574, 3.107, 17.361], [3.747, 0.902, 17.272], [10.076, 4.916, 18.715], [8.777, 3.074, 21.386], [10.257, 1.227, 18.82], [2.412, 1.326, 21.111], [10.188, 4.822, 20.908], [6.526, 1.067, 16.907], [2.415, 8.327, 21.112], [4.938, 4.828, 20.923], [0.968, 10.057, 19.337], [10.144, 10.079, 22.859], [7.659, 1.323, 21.107], [9.281, 8.377, 17.122], [8.455, 0.313, 13.26], [1.482, 1.429, 17.879], [0.185, 2.172, 14.114], [3.452, 1.044, 15.495], [7.714, 1.893, 14.287], [7.452, 7.327, 11.24], [7.348, 9.897, 14.683], [9.36, 3.052, 19.261], [5.609, 8.441, 15.204], [4.119, 0.736, 12.045], [4.871, 0.401, 14.773], [9.366, 3.069, 15.942], [1.939, 0.193, 15.07], [8.286, 6.101, 13.399], [9.802, 3.294, 12.873], [0.474, 8.549, 15.397], [2.353, 10.309, 18.183], [1.742, 6.483, 15.571], [6.477, 0.928, 15.15]]}, "structure_after_r2SCAN": {"cell_angstrom": [10.5, 10.5, 28.0], "elements": "O O O O O Si Si O O O O O O O Si O O Si O O O Si Si Si Si O O Si O O O Si O Si O O O O O O O Si O O O Si O Si O O Si Si O O Si O Si O O Si Si O O O Si O Si O O Si O Si Hf Hf Hf Hf Hf O O O O Hf O O Hf O Hf Hf Hf O O O O Hf O Hf O O O O O O O O O O O O O O O Hf Hf O Hf O Hf O O O Hf O Hf O O O O Hf O Hf O Hf Hf Hf O O O O O O O O O Hf O O Al O O O O Ca O O Ca O Ca Al Ca Al O Al", "tags": "111011110011111000011110100010110000011011011000010000010010110001100001212121212122212122111222111222212211211212212212111122111111212212212211111111111111111111", "positions_angstrom": [[3.081, 8.801, 12.425], [2.364, 7.569, 10.202], [2.212, 4.664, 9.842], [6.349, 4.383, 5.552], [6.975, 8.914, 9.148], [3.148, 7.361, 11.615], [1.858, 3.634, 11.051], [4.742, 7.214, 11.237], [3.03, 7.819, 5.904], [0.044, 4.913, 8.282], [10.268, 0.367, 9.624], [8.223, 3.884, 12.002], [9.54, 1.685, 11.803], [6.13, 5.071, 11.29], [2.831, 10.271, 11.771], [4.617, 9.996, 6.073], [5.6, 1.878, 5.558], [1.66, 4.864, 8.339], [2.139, 3.711, 7.306], [2.536, 6.21, 12.514], [7.865, 9.896, 11.516], [6.843, 3.603, 11.231], [2.464, 8.843, 9.209], [7.954, 4.515, 5.816], [6.075, 6.529, 10.657], [3.749, 8.804, 8.253], [10.024, 2.492, 7.238], [2.183, 3.877, 5.686], [6.719, 3.026, 9.681], [4.959, 3.397, 7.632], [10.149, 10.056, 13.83], [10.205, 1.785, 10.319], [3.728, 3.622, 5.256], [8.817, 10.15, 5.952], [9.662, 0.844, 5.221], [1.021, 2.878, 5.09], [1.15, 9.013, 8.251], [5.807, 2.642, 12.053], [6.256, 6.462, 9.052], [2.187, 6.271, 7.744], [0.705, 4.141, 12.079], [4.354, 2.205, 11.491], [5.723, 0.973, 8.031], [9.435, 8.495, 9.757], [2.582, 10.123, 10.183], [6.803, 7.678, 8.103], [1.872, 5.429, 5.277], [10.202, 9.527, 8.735], [5.679, 7.827, 6.934], [1.582, 0.549, 12.416], [5.149, 3.364, 6.004], [10.038, 2.383, 5.61], [9.385, 9.998, 7.454], [8.171, 4.303, 7.432], [5.798, 0.552, 6.449], [4.307, 2.191, 9.871], [9.48, 3.697, 8.18], [8.848, 3.365, 5.07], [1.225, 2.334, 10.324], [4.233, 8.568, 6.739], [7.967, 8.726, 10.446], [9.319, 2.948, 9.586], [7.244, 10.468, 6.069], [8.555, 5.945, 5.3], [9.135, 7.288, 6.019], [3.175, 3.236, 11.906], [5.481, 2.398, 8.798], [8.223, 7.359, 7.378], [0.26, 7.228, 6.197], [1.817, 6.752, 6.232], [8.934, 8.699, 5.218], [0.857, 0.671, 13.864], [0.842, 1.228, 22.277], [4.955, 4.691, 18.624], [3.436, 2.978, 21.192], [2.561, 6.688, 17.21], [8.685, 6.478, 21.169], [0.735, 3.909, 17.208], [2.32, 4.727, 20.896], [7.1, 6.64, 15.105], [7.565, 4.729, 20.884], [0.942, 5.67, 13.716], [4.807, 2.982, 22.666], [7.249, 9.972, 22.702], [6.101, 1.227, 22.288], [8.894, 9.946, 19.036], [3.437, 6.48, 21.189], [7.742, 10.042, 17.367], [8.683, 9.978, 21.168], [1.994, 2.976, 22.713], [8.715, 4.932, 16.964], [1.579, 8.652, 17.231], [3.574, 4.845, 17.125], [6.102, 4.728, 22.286], [10.052, 2.978, 22.644], [0.846, 4.726, 22.279], [0.919, 6.423, 18.433], [9.744, 4.496, 14.1], [8.917, 6.608, 19.01], [4.846, 1.234, 20.707], [4.847, 8.228, 20.705], [7.25, 6.478, 22.7], [1.992, 6.478, 22.706], [3.655, 9.817, 19.049], [7.566, 8.228, 20.881], [10.094, 1.232, 20.687], [9.217, 0.89, 16.873], [2.965, 2.62, 15.301], [10.094, 8.232, 20.689], [3.558, 2.924, 18.989], [6.044, 3.078, 18.417], [6.103, 8.226, 22.284], [7.742, 6.686, 16.967], [7.25, 2.979, 22.702], [0.846, 8.229, 22.276], [3.707, 6.608, 19.064], [3.435, 9.981, 21.188], [4.806, 9.981, 22.66], [6.234, 10.091, 18.838], [1.991, 9.979, 22.71], [-0.064, 8.238, 18.617], [6.172, 6.262, 18.234], [5.153, 1.278, 18.493], [6.565, 8.444, 17.031], [10.053, 6.479, 22.643], [4.806, 6.48, 22.665], [10.241, 7.093, 13.466], [5.092, 8.243, 18.534], [4.08, 7.946, 16.799], [2.493, 3.032, 17.142], [3.686, 0.818, 17.094], [9.988, 4.835, 18.506], [8.683, 2.979, 21.169], [10.179, 1.133, 18.613], [2.318, 1.23, 20.894], [10.094, 4.726, 20.691], [6.456, 1.027, 16.746], [2.321, 8.232, 20.896], [4.844, 4.733, 20.706], [0.886, 9.973, 19.141], [10.05, 9.984, 22.642], [7.565, 1.228, 20.891], [9.199, 8.284, 16.916], [8.446, 0.301, 13.194], [1.416, 1.356, 17.7], [0.083, 2.074, 14.065], [3.415, 0.942, 15.332], [7.645, 1.875, 14.167], [7.416, 7.348, 11.215], [7.345, 9.868, 14.605], [9.279, 2.96, 19.025], [5.541, 8.389, 15.021], [4.122, 0.702, 12.002], [4.837, 0.295, 14.618], [9.207, 2.996, 15.835], [1.895, 0.09, 14.957], [8.222, 6.019, 13.301], [9.766, 3.24, 12.82], [0.395, 8.465, 15.249], [2.264, 10.229, 17.989], [1.644, 6.412, 15.418], [6.415, 0.887, 15.005]]}, "run_times": ["melt and quench of 2 cells with the learned potential PET-MAD, 64 runs (162 atoms): 1,917 to 4,628 s each on 4 vCPUs (AMD EPYC, Intel Xeon).", "r²SCAN relaxation, 128 runs (162 atoms): 103 to 1,247 s each on 16 vCPUs (AMD EPYC, Intel Xeon).", "HSE06 single point, 4 runs (162 atoms): 404 to 486 s each on 16 vCPUs (AMD EPYC)."]}